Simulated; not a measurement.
{"formula": "Ag2SnSb", "space_group": "C2/m", "property": "relaxed structure and formation energy", "method": {"name": "r²SCAN", "program": "dft", "known_error": "On compounds other than oxides and halides in our tests, it missed measured formation enthalpies by 0.06 eV per atom and volumes by 1.6% on average. Its competing phases and elements may have used any of our builds. Put on one zero, their energies agreed within 0.13 meV per atom in nine of ten, but about one magnetic run in fifty ended in another state."}, "notes": ["The values with spin–orbit coupling rest on a further run, with no atom moved. All the others leave it out.", "The hull is built from a list of measured and predicted phases of these elements, in the same method. Most of those were relaxed by a learned potential and then loosely by DFT, which in a few left the potential's cell as it was.", "In our tests the cohesive energies of 22 transition metals missed by 0.4 eV per atom on average, and a compound carries its elements' errors in proportion.", "The states at the Fermi level are averaged over about 0.1 eV.", "A label such as Ag1 counts that element's sites, in the structure's order.", "The formation energy is relative to fcc Ag, grey Sn and rhombohedral Sb.", "Our list of phases has no other structure of this formula, so none was compared.", "r²SCAN puts grey tin, the reference for Sn, about 0.1 eV per atom too far below white tin, the metal (against the real difference in Mehl et al., arXiv:2010.07168). So a metal's formation energy can be about 0.1 eV too high for each Sn atom, as our fit to measured intermetallics also finds, with a wide scatter. That changes its energy above the hull only where elemental Sn is a competing phase."], "values": {"formation_energy_eV_per_atom": 0.145, "energy_above_hull_meV_per_atom": 155, "cohesive_energy_eV_per_atom": 2.74, "band_gap_eV": 0.0, "states_at_fermi_level_per_eV_per_atom": 0.31, "unenhanced_sommerfeld_coefficient_mJ_per_K2_per_mol_of_atoms": 0.74, "density_g_per_cm3": 8.29, "volume_Å3_per_atom": 22.83, "magnetic_order": "none", "formation_energy_with_spin_orbit_eV_per_atom": 0.148, "band_gap_with_spin_orbit_eV": 0.0, "states_at_fermi_level_with_spin_orbit_per_eV_per_atom": 0.32, "dimensions_of_bonding": 3, "is_polar": false, "nearest_neighbours_Å": {"Ag–Ag": 2.86, "Ag–Sb": 2.87, "Ag–Sn": 2.94}, "neighbours": {"Ag1": "2 Sb at 2.87 and 2.89 Å, 4 Sn (2 at 2.96 and 2 at 3.15 Å) and 4 Ag (1 at 2.97, 1 at 3.00 and 2 at 3.52 Å)", "Ag2": "4 Ag (2 at 2.86 and 2 at 3.52 Å), 3 Sn (1 at 2.94 and 2 at 3.06 Å) and 3 Sb (2 at 2.96 and 1 at 2.97 Å)", "Sn": "7 Ag at 2.94 to 3.15 Å, 2 Sb at 3.18 Å and 2 Sn at 3.52 Å", "Sb": "5 Ag at 2.87 to 2.97 Å and 2 Sn at 3.18 Å"}, "shortest_distances_of_other_pairs_Å": {"Sb–Sb": 3.52}, "lowest_mixture_of_other_formulas": [{"formula": "SnSb", "space_group": "C2/m", "share_of_atoms": 0.5, "formation_energy_eV_per_atom": -0.019, "structure_is_by_analogy": true}, {"formula": "Ag", "share_of_atoms": 0.5}], "energy_above_that_mixture_meV_per_atom": 155}, "structure": {"cell": {"a": 17.719, "b": 3.52, "c": 5.922, "beta": 98.48}, "sites": [["Ag", "4i", 0.0102, 0, 0.2534], ["Ag", "4i", 0.2549, 0, 0.6925], ["Sn", "4i", 0.3861, 0, 0.4419], ["Sb", "4i", 0.1397, 0, 0.0094]], "relaxed_in": "r²SCAN", "before_relaxation": {"source": "a calculated one from the Alexandria database", "space_group": "P-1", "cell": {"a": 3.382, "b": 6.092, "c": 9.171, "alpha": 82.5, "beta": 80.58, "gamma": 89.78}, "sites": [["Ag", "2i", 0.0172, 0.2491, 0.4864], ["Ag", "2i", 0.2487, 0.697, 0.9969], ["Sn", "2i", 0.3879, 0.4533, 0.7287], ["Sb", "2i", 0.1532, 0.019, 0.2248]]}}, "notes_on_the_results": {"notes": ["DFT reaches this structure both by itself and after a learned potential has taken the relaxation's first steps. No distortion of lower symmetry was looked for, except any that an order of spins or orbitals brings, so the crystal may be unstable against one.", "The crystal's relaxation began in space group P-1 with 8 atoms in the primitive cell, and ended within 0.03 Å of the higher symmetry of space group C2/m.", "No lower state came from starting with parallel spins."]}, "run_times": {"relaxation_and_ground_state": ["The learned potential PET-MAD, first guess at the structure, which DFT may not use (8 atoms): 11 s on 4 vCPUs (Intel Xeon).", "r²SCAN single point, 3 runs (8 atoms): from 20 s (200 k-points, light settings) to 22 s (56 k-points, spin-polarised) on 4 vCPUs (Intel Xeon), summing to 64 s.", "r²SCAN single point, 2 runs (8 atoms, 200 k-points, spin-polarised, light settings): 14 to 21 s each on 16 vCPUs (Intel Xeon).", "r²SCAN relaxation, 5 runs (8 atoms): from 8 s (96 k-points, 5 steps) to 1.9 min (490 k-points, 8 steps) on 16 vCPUs, summing to 4.3 min.", "r²SCAN single point with band energies (8 atoms, 264 k-points, bands at 644 k-points): 42 s on 16 vCPUs (Intel Xeon).", "r²SCAN single point with density of states (8 atoms, 120 k-points, 960-point k-mesh for the density of states): 9 s on 16 vCPUs (AMD EPYC).", "r²SCAN+SOC single point with density of states (8 atoms, 120 k-points, 960-point k-mesh for the density of states): 84 s on 16 vCPUs (Intel Xeon).", "Together these used 2.0 vCPU-hours."]}}